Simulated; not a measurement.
{"material": "amorphous Zr₅₀Si₂₂Hf₂₀La₈ oxide", "family": "amorphous high-κ oxides", "design": {"base": "Zr", "second": "Hf", "second_percent": 20, "third": "Si", "third_percent": 22, "fourth": "La", "fourth_percent": 8, "nitrogen": 0}, "nominal_atomic_percent": {"Hf": 6.76, "La": 2.7, "O": 66.22, "Si": 7.43, "Zr": 16.89}, "method": "One cell of this glass, which learned potentials quenched from the melt and DFT then relaxed. One cell's values scatter about the glass's. Springs kept the hot anions from pairing. So fast a quench leaves more disorder than a real glass has, and the composition may really crystallise or unmix. VASP then calculated the cells in r²SCAN+rVV10 at one k-point, without spin. A cell counts as relaxed if no force is over 0.15 eV/Å. A learned potential proposes how the ions follow a strain or a field, and directions in which it slides are pinned. That can leave one cell's modulus a fifth too high. The moduli are Voigt's averages, an upper bound. Neighbours are counted within 1.32 times the cation's usual distance to its three nearest anions, and their means are over the cations. The mean bond length averages each kind of bond's median. The formation energy is from the elements' crystals and molecules, whose runs had their own cutoff and k-meshes, with no correction. The electrons' responses are plain r²SCAN's. The spectrum is of independent electrons on a finer mesh, with the empty bands raised by HSE06's shift. Tauc's line is fitted where α is 30,000 to 200,000 per cm, and no gap is given where it ends well below the cells' lowest transitions. The index is at 633 nm, from ε∞ in a finite field, with that spectrum's dispersion.", "check_against_measurements": {"summary": "Against measurements on dense films and bulk glasses of oxides and oxynitrides, this method's mean error, and its root-mean-square error in a change, were: density 1% low and 5% (45 cases); Young's modulus 18% low and 21% (29 cases); index 1% high and 3% (34 cases); dielectric constant κ 3% low and 37% (76 cases); Tauc gap 13% low and 23% (31 cases, and 1 with no value). Over amorphous materials of all sorts, they were 1% high and 2% for 50 bond lengths, and 1% high and 13% for 53 coordination numbers. No formation energy or thermal conductivity was compared.", "properties": {"density": {"bar": "met", "least_change_taken_as_resolved": "12%"}, "Young's modulus": {"bar": "missed, with an error in a change of 21% (23% among films), against a bar of 11% and 64% for predicting no change", "least_change_taken_as_resolved": "26%"}, "refractive index": {"bar": "missed, with an error in a change of 4.1% among films, against a bar of 3.5% and 19% for predicting no change", "least_change_taken_as_resolved": "7%"}, "dielectric constant κ": {"bar": "missed, with an error in a change of 37% (45% among films), against a bar of 15% and 90% for predicting no change", "least_change_taken_as_resolved": "57%"}, "Tauc gap": {"bar": "missed, with an error in a change of 23%, against a bar of 9% and 39% for predicting no change", "least_change_taken_as_resolved": "26%"}, "mean bond length": {"bar": "missed, with an error in a change of 2.7% among films, against a bar of 2% and 22% for predicting no change", "least_change_taken_as_resolved": "4%"}, "mean coordination number": {"bar": "missed, with an error in a change of 13% (15% among films), against a bar of 10% and 69% for predicting no change", "least_change_taken_as_resolved": "17%"}}}, "known_limit": "In the comparison with measurements, five of nine films with much La or Zr had a calculated κ of 1.6 to 1.8 times the measured one, though two of LaLuO₃ had a third too little. So a rise in κ that comes from adding either may not be real.", "atoms_in_the_cell": {"Hf": 7, "La": 2, "O": 67, "Si": 8, "Zr": 17}, "density_g_per_cm3": 5.55, "youngs_modulus_gpa": 117.004, "mean_coordination": 5.912, "mean_bond_length_angstrom": 2.07, "formation_energy_ev_per_atom": -3.516, "static_dielectric_constant": 14.923, "refractive_index": 1.989, "tauc_gap_ev": 5.372, "bulk_modulus_gpa": 78.688, "shear_modulus_gpa": 46.72, "electronic_dielectric_constant": 3.847, "hse06_gap_between_levels_at_gamma_ev": 5.22, "failures": [], "structure_from_the_learned_potential": {"cubic_cell_side_angstrom": 10.964, "positions_angstrom": {"Hf": [[7.001, 10.181, 1.715], [6.668, 7.116, 3.211], [0.803, 5.956, 8.062], [3.152, 10.848, 0.362], [3.647, 4.543, 7.218], [2.096, 5.153, 4.27], [8.684, 7.687, 6.638]], "La": [[9.255, 1.544, 0.269], [10.887, 2.602, 6.128]], "O": [[8.72, 6.125, 5.292], [4.634, 2.063, 3.104], [1.499, 5.129, 2.019], [6.794, 0.924, 9.119], [2.158, 2.828, 3.65], [2.263, 9.643, 3.737], [1.668, 1.888, 7.778], [7.79, 5.526, 2.562], [5.666, 8.612, 2.121], [7.978, 3.415, 7.955], [0.015, 0.431, 4.477], [10.475, 0.26, 6.893], [2.119, 10.277, 7.919], [3.767, 5.227, 2.907], [3.568, 9.052, 10.338], [9.774, 3.845, 1.946], [2.58, 0.796, 2.237], [9.054, 3.997, 10.315], [6.17, 5.657, 4.64], [6.832, 9.178, 10.685], [2.072, 7.482, 8.692], [9.434, 10.864, 9.58], [3.95, 1.658, 10.483], [8.272, 8.792, 8.337], [1.725, 5.171, 6.403], [4.24, 2.548, 7.771], [10.568, 8.999, 3.164], [7.181, 1.236, 1.224], [6.203, 3.374, 10.46], [5.875, 6.208, 9.938], [10.88, 1.261, 1.938], [9.122, 9.507, 5.469], [6.944, 10.491, 6.425], [4.634, 10.521, 7.909], [3.414, 3.945, 0.577], [10.45, 7.872, 0.74], [3.139, 6.719, 0.602], [3.688, 4.236, 5.238], [10.183, 2.135, 8.855], [10.231, 6.407, 2.645], [10.363, 7.152, 7.383], [0.256, 4.192, 4.189], [8.481, 6.35, 0.084], [2.374, 4.482, 8.79], [7.027, 8.287, 4.98], [8.211, 8.177, 2.407], [8.852, 3.532, 5.242], [0.226, 9.159, 9.593], [5.007, 10.942, 1.158], [3.296, 8.683, 5.971], [6.156, 3.727, 2.025], [8.937, 10.183, 0.989], [3.2, 0.945, 5.081], [0.499, 6.114, 10.136], [6.183, 3.208, 5.528], [7.185, 6.496, 7.411], [5.526, 8.189, 8.576], [1.551, 0.873, 10.326], [10.345, 4.457, 7.86], [5.702, 6.344, 1.441], [7.304, 10.627, 3.68], [5.695, 4.685, 7.836], [0.699, 9.077, 5.738], [4.242, 6.495, 7.549], [1.911, 7.081, 4.405], [1.629, 9.583, 0.993], [0.727, 3.36, 0.179]], "Si": [[5.76, 6.448, 8.287], [7.485, 9.853, 5.051], [10.603, 10.281, 5.585], [3.176, 1.553, 3.581], [9.813, 7.933, 2.281], [2.059, 8.603, 4.928], [3.042, 5.295, 1.417], [9.404, 3.538, 8.797]], "Zr": [[3.546, 8.648, 7.913], [5.232, 7.911, 0.152], [2.299, 2.871, 10.014], [6.615, 10.056, 8.369], [1.525, 7.955, 10.647], [0.378, 0.163, 8.765], [5.383, 2.092, 1.05], [5.291, 3.97, 3.913], [9.315, 4.884, 3.768], [0.802, 10.487, 2.668], [9.193, 9.042, 10.284], [7.352, 4.647, 6.207], [3.246, 0.807, 7.079], [0.689, 3.075, 2.188], [6.939, 5.075, 0.569], [6.119, 2.684, 8.628], [10.183, 5.5, 0.58]]}}, "structure_relaxed_by_dft": {"cubic_cell_side_angstrom": 10.939, "positions_angstrom": {"Hf": [[6.974, 10.167, 1.715], [6.645, 7.1, 3.209], [0.806, 5.944, 8.033], [3.135, 10.826, 0.342], [3.639, 4.529, 7.191], [2.085, 5.13, 4.258], [8.662, 7.67, 6.616]], "La": [[9.212, 1.532, 0.264], [10.873, 2.613, 6.13]], "O": [[8.696, 6.102, 5.278], [4.635, 2.043, 3.097], [1.48, 5.137, 1.993], [6.79, 0.928, 9.161], [2.186, 2.866, 3.614], [2.278, 9.625, 3.68], [1.672, 1.899, 7.8], [7.768, 5.5, 2.558], [5.635, 8.601, 2.122], [7.949, 3.401, 7.949], [0.017, 0.451, 4.449], [10.464, 0.271, 6.875], [2.122, 10.251, 7.932], [3.758, 5.224, 2.893], [3.551, 9.034, 10.297], [9.758, 3.824, 1.936], [2.551, 0.826, 2.211], [9.001, 4.004, 10.31], [6.154, 5.641, 4.635], [6.823, 9.164, 10.674], [2.069, 7.468, 8.647], [9.379, 10.806, 9.552], [3.928, 1.645, 10.426], [8.258, 8.736, 8.336], [1.697, 5.101, 6.377], [4.221, 2.546, 7.728], [10.548, 8.972, 3.198], [7.15, 1.232, 1.231], [6.186, 3.371, 10.426], [5.875, 6.191, 9.92], [10.847, 1.256, 1.902], [9.112, 9.491, 5.458], [6.955, 10.48, 6.441], [4.645, 10.513, 7.91], [3.388, 3.915, 0.576], [10.454, 7.844, 0.771], [3.152, 6.704, 0.591], [3.691, 4.245, 5.217], [10.142, 2.123, 8.854], [10.206, 6.377, 2.674], [10.364, 7.145, 7.326], [0.251, 4.151, 4.162], [8.493, 6.373, 0.084], [2.372, 4.491, 8.764], [7.01, 8.27, 4.987], [8.193, 8.146, 2.417], [8.842, 3.518, 5.263], [0.206, 9.115, 9.569], [4.974, 10.915, 1.152], [3.326, 8.714, 5.94], [6.133, 3.725, 2.006], [8.929, 10.146, 1.012], [3.146, 0.958, 5.069], [0.504, 6.11, 10.099], [6.167, 3.187, 5.514], [7.18, 6.468, 7.4], [5.53, 8.168, 8.555], [1.505, 0.871, 10.317], [10.312, 4.458, 7.875], [5.706, 6.332, 1.438], [7.281, 10.607, 3.678], [5.676, 4.67, 7.827], [0.733, 9.09, 5.718], [4.238, 6.486, 7.513], [1.928, 7.068, 4.409], [1.614, 9.568, 0.974], [0.705, 3.386, 0.153]], "Si": [[5.753, 6.431, 8.269], [7.467, 9.839, 5.054], [10.589, 10.271, 5.56], [3.166, 1.556, 3.565], [9.8, 7.905, 2.306], [2.085, 8.603, 4.895], [3.035, 5.28, 1.404], [9.365, 3.529, 8.796]], "Zr": [[3.555, 8.626, 7.887], [5.208, 7.884, 0.17], [2.264, 2.854, 9.953], [6.626, 10.038, 8.388], [1.534, 7.941, 10.604], [0.352, 0.14, 8.76], [5.357, 2.094, 1.032], [5.283, 3.958, 3.893], [9.285, 4.845, 3.757], [0.78, 10.461, 2.637], [9.154, 8.976, 10.287], [7.331, 4.635, 6.196], [3.236, 0.791, 7.068], [0.699, 3.057, 2.167], [6.951, 5.063, 0.55], [6.092, 2.662, 8.601], [10.196, 5.486, 0.592]]}}, "run_times": ["melt and quench on the learned potential PET-MAD-S 1.6 (with VASP's single points, to correct its pressure), 6 runs (98 to 103 atoms): 5,710 to 9,492 s each on 4 vCPUs (AMD EPYC).", "r²SCAN+rVV10 relaxation in VASP, 6 runs (98 to 103 atoms): 299 to 1,756 s each on 16 vCPUs (AMD EPYC, Intel Xeon).", "r²SCAN response to a field in VASP, 4 runs (98 to 101 atoms): 2,579 to 4,920 s each on 16 vCPUs (AMD EPYC).", "r²SCAN+rVV10 force constants in VASP, 4 runs (98 to 101 atoms): 717 to 1,336 s each on 16 vCPUs (AMD EPYC, Intel Xeon).", "r²SCAN+rVV10 elastic constants in VASP, 6 runs (98 to 103 atoms): 1,026 to 1,840 s each on 16 vCPUs (AMD EPYC).", "HSE06 levels in VASP, 4 runs (98 to 101 atoms): 197 to 448 s each on 16 vCPUs (AMD EPYC, Intel Xeon).", "r²SCAN optical spectrum in VASP, 4 runs (98 to 101 atoms): 512 to 1,017 s each on 16 vCPUs (AMD EPYC, Intel Xeon)."]}